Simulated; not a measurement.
{"formula": "Au2ZnGa", "space_group": "C2/c", "property": "orbital make-up of the electronic states", "method": {"name": "r²SCAN, with Löwdin's projections of the states", "program": "our DFT code", "known_error": "In our tests on 61 crystals, our DFT code and VASP agreed within 0.05 eV on a centre and 1 point on a share nine times in ten, but another choice of orbitals often changes a share by 10 to 60% of itself, and typically moves a centre by 0.1 eV, or by 0.3 for an early metal's d and 0.7 for a metal's p."}, "notes": ["Our DFT code projects the states on free atoms' orbitals, made orthogonal by Löwdin's method, and our own script averages over energy, so counts and shares are approximate.", "A shell's centre is the mean energy of the middle 80% of its filled states, over all its element's atoms, and its marks are the means around their 10% and 90% points. Its count includes its share of the bonds, so a formally empty shell has one too.", "In our tests against measurement (in arXiv:1505.05245 and arXiv:2007.11150), r²SCAN put the d states of Zn and Cd 1.6 to 3.2 eV too high.", "Energies are from the Fermi level, and states are counted down to −12 eV, or −17 for Zn 3d, Ga 4s and Ga 4p. A shell may have gaps between its marks, so its centre is a mean and needn't be a level. Weight in a distant band can pull a mark far out, and the centre too.", "Densities of states are of both spins, and are converged to about 5%, except beside narrow peaks and in dips. Those at the Fermi level are averaged over about 0.1 eV, so beside a steep edge they take in its tail.", "These states are calculated without spin–orbit coupling, which would split Au 5d."], "caution": "Some of these results are doubtful; see the notes after them.", "values": {"filled_shells": {"Au 5d": {"electrons_per_atom": 9.7, "centre_eV": -4.94, "lower_mark_eV": -6.6, "upper_mark_eV": -3.6}, "Zn 3d": {"electrons_per_atom": 10.0, "centre_eV": -7.63, "lower_mark_eV": -7.9, "upper_mark_eV": -6.6}, "Ga 4s": {"electrons_per_atom": 1.5, "centre_eV": -6.28, "lower_mark_eV": -9.4, "upper_mark_eV": -1.1}, "Ga 4p": {"electrons_per_atom": 2.4, "centre_eV": -4.03, "lower_mark_eV": -7.8, "upper_mark_eV": -0.7}}, "states_at_the_fermi_level_per_eV_per_atom": 0.27, "mean_states_per_eV_per_atom_in_ranges_from_the_fermi_level": {"−1.5 to 0 eV": 0.3, "−0.3 to 0 eV": 0.27, "0 to 0.3 eV": 0.27, "0 to 1.5 eV": 0.29}, "shares_at_the_fermi_level_percent": {"Ga 4p": 32, "Au 5d": 12, "Ga 4s": 10, "Zn 3d": 1, "the rest": 45}, "states_at_the_fermi_level_per_eV_per_atom_of_its_element": {"Au 5d": 0.067, "Zn 3d": 0.006, "Ga 4s": 0.11, "Ga 4p": 0.34}}, "structure": {"cell": {"a": 7.241, "b": 7.392, "c": 6.443, "beta": 125.19}, "sites": [["Au", "8f", 0.2073, 0.1601, 0.2665], ["Zn", "4e", 0, 0.4698, 0.25], ["Ga", "4e", 0, 0.854, 0.25]], "relaxed_in": "r²SCAN", "starting_structure": "a calculated one from the Alexandria database"}, "ground_state": {"method": "r²SCAN", "program": "our DFT code", "energy_above_hull_meV_per_atom": 73, "magnetic_order": "none"}, "notes_on_the_results": {"notes": ["Within 1.5 eV of the Fermi level the density of states, per eV and atom and averaged over about 0.1 eV, is highest (0.35) at −1.40 eV. Within 1.5 eV of the Fermi level it is lowest (0.24) at −0.50 eV.", "The rest of the states lies in shells that aren't named, such as most elements' outer s, or in no orbital, as between the atoms. At the Fermi level it is so large that the named shells are a poor description. Most metals' empty p shells aren't projected on, so their neighbours' counts and shares take in part of that weight."]}, "run_times": {"this_property": ["Our DFT code, r²SCAN single point with density of states (8 atoms, 448 k-points, 2,548-point k-mesh for the density of states): 32 s on 16 vCPUs (AMD EPYC)."]}}